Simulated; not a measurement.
{"formula": "NbFeRuPt", "space_group": "Pmmm", "property": "magnetocrystalline anisotropy and orbital moments", "method": {"name": "r²SCAN with spin–orbit coupling, in the projected form, by second variation, summed by tetrahedra", "program": "dft", "known_error": "On 20 ferromagnetic metals in our tests, given their measured structures and orders, it had the measured easy direction for 16 and the anisotropy constant within a factor of two for 10, but another order can reverse its sign. r²SCAN has no unique form for spins that can tilt. On 60 random magnets with small cells, in the DFT code but with smearing, older PAW data and coarser k-meshes, the spin–orbit part in its multicollinear form, which we trust less, differed from the projected form's by a median of 21%, and had the other sign for 6. In the projected form, second variation came within 10% of self-consistent runs for 56 of the 58 of those that had both."}, "notes": ["The anisotropy field is 2K/M, the magnetic hardness is √(K/μ₀M²), and the bound on the energy product is for a coercivity as large as that field.", "With so heavy an element, second variation can be a third off a self-consistent result.", "The anisotropy is for 0 K, and includes the dipolar energy. We haven't tested the orbital moments against measurements.", "The remaining notes are on the crystal's structure and ground state.", "r²SCAN puts the magnetic metals Cr, Fe and Co too low in energy beside many of their compounds, so one that has been made can seem unstable, most of all where that element is among its competing phases.", "r²SCAN can give a metal moments that are too large, or that the real one lacks, and can choose the wrong order."], "structure": {"cell": {"a": 3.723, "b": 3.83, "c": 4.089}, "sites": [["Nb", "1a", 0, 0, 0], ["Fe", "1g", 0, 0.5, 0.5], ["Ru", "1f", 0.5, 0.5, 0], ["Pt", "1d", 0.5, 0, 0.5]], "relaxed_in": "r²SCAN", "starting_structure": "a calculated one from the Alexandria database"}, "values": {"anisotropy_constant_MJ_per_m3": 1.1, "anisotropy_energy_meV_per_magnetic_atom": 0.4, "easy_axis": "a", "hard_axis": "c", "direction_is_clear_of_the_k_point_error": true, "anisotropy_field_T": 5.2, "magnetic_hardness_parameter": 2.19, "bound_on_the_energy_product_kJ_per_m3": 57, "spin_magnetisation_T": 0.54, "orbital_moments_μB": {"spins along a": {"Nb": -0.01, "Fe": 0.055, "Ru": 0.022, "Pt": 0.007}, "spins along b": {"Nb": -0.017, "Fe": 0.052, "Ru": 0.014, "Pt": 0.013}}}, "ground_state": {"method": "r²SCAN", "program": "dft", "energy_above_hull_meV_per_atom": 55, "magnetic_order": "ferromagnetic"}, "notes_on_the_results": {"notes": ["Spin–orbit coupling is added to the collinear state by second variation. In r²SCAN the spin moments within atomic spheres are Nb −0.38, Fe 2.90, Ru 0.36, Pt 0.08 μB. The magnetic atoms are taken to be those of Fe.", "The easiest direction is a. Spins along b cost 0.40 meV per magnetic atom more, and along c, the hardest, 1.47. The barrier between the first two is K = 1.10 MJ/m³, to within about 0.14 from the k-points and how they are summed.", "In meV per magnetic atom, the energy along b less that along a is made of +0.347 from spin–orbit coupling in second variation with smearing, +0.023 from removing the smearing and +0.030 from the dipolar fields between the atoms (without a sample's shape). Half the change in each element's spin–orbit energy is Nb −0.115, Fe +0.182, Ru −0.072, Pt +0.302. That splits what two elements cause together equally between them, and would add up to the first part if second order were exact.", "Orbital moments are means over a site's atoms, projected on orthogonalised (Löwdin) atomic orbitals, in second variation, and positive where parallel to the atom's spin.", "The dipolar part is summed over the spin density of the run without spin–orbit coupling. It leaves out each atom's field on itself, taking an atom to be all the points that lie nearest to it. With touching spheres as the atoms, it would be +0.031 meV per magnetic atom, in place of +0.030.", "In its projected form, r²SCAN sees the spin density only along the direction that is being tested, so a tilt of the spins away from that direction has no exchange field.", "The finest k-mesh has 18,522 points. The directions' energies are summed on it by tetrahedra, which have no smearing but converge more slowly with the k-mesh. The density, the spin and orbital moments and the elements' shares have a Gaussian smearing of 0.1 eV. The PAW data and the cutoff, of 627 eV, are the defaults of the DFT code."]}, "run_times": {"this_property": ["r²SCAN single point (4 atoms, 686 k-points, spin-polarised): 12 s on 4 vCPUs (Intel Xeon).", "NumPy and SciPy, dipolar sum over the spin density: 1 s on 4 vCPUs (Intel Xeon).", "r²SCAN single point with force-theorem magnetic anisotropy, continued from the converged state, 2 runs (4 atoms, 686 k-points, spin-polarised): 95 s (5,488-point k-mesh for the non-self-consistent bands) and 3.9 min (18,522-point k-mesh for the non-self-consistent bands) on 4 vCPUs (Intel Xeon).", "Together these used 23 vCPU-minutes."]}}